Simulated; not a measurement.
{"formula": "SrPdPtSn", "space_group": "R3m", "property": "electric field gradients and quadrupole couplings", "method": {"name": "r²SCAN", "program": "our DFT code", "known_error": "These runs use's own PAW data, which differ from the ground state's."}, "notes": ["The gradients are for atoms at rest. Vzz is the tensor's principal value of largest size. A coupling is the size of eQVzz/h, for the isotope's tabulated quadrupole moment Q (Stone, IAEA, INDC(NDS)-0833, 2021).", "Spin–orbit coupling is left out, which can move the gradients at and beside Pt and Sn. In our tests it moved some heavy elements' by next to nothing, and Bi's in Bi₂Se₃ by over half.", "We haven't compared a gradient at Pt with measurement, so the known error doesn't cover it."], "caution": "Some of these results are doubtful; see the notes after them.", "structure": {"cell": {"a": 4.593, "c": 15.766}, "sites": [["Sr", "3a", 0, 0, 0], ["Pd", "3a", 0, 0, 0.1975], ["Pt", "3a", 0, 0, 0.8009], ["Sn", "3a", 0, 0, 0.4959]], "relaxed_in": "r²SCAN", "starting_structure": "a calculated one from the Alexandria database"}, "values": {"sites": {"Sr": {"Vzz_1e21_V_per_m2": -7.52, "asymmetry": 0.0, "isotope": "87Sr", "quadrupole_coupling_size_MHz": 55.5, "highest_NQR_line_MHz": 9.24}, "Pd": {"Vzz_1e21_V_per_m2": 8.8, "asymmetry": 0.0, "isotope": "105Pd", "quadrupole_coupling_size_MHz": 140, "highest_NQR_line_MHz": 42.1}, "Pt": {"Vzz_1e21_V_per_m2": 24.3, "asymmetry": 0.0, "Vzz_axis": "along c"}, "Sn": {"Vzz_1e21_V_per_m2": 19.5, "asymmetry": 0.0}}}, "ground_state": {"method": "r²SCAN", "program": "our DFT code", "energy_above_hull_meV_per_atom": 42, "magnetic_order": "none"}, "notes_on_the_results": {"notes": ["By Löwdin's projections in our DFT code, Pt's d orbitals hold 9.15 electrons, and dxy + dx²−y² − (dxz + dyz)/2 − dz² is −0.14, with z along the axis of Vzz. These counts move charge from anions to cations, so they compare only between sites with like neighbours, and to about 0.03 electron. A positive imbalance makes Vzz more positive, but uneven p orbitals, which aren't counted, often outweigh it.", "The gradient at Pd and Pt is what is left of large parts that cancel. In our repeats of gradients over 0.3 × 10²¹ V/m² that passed our other checks, our DFT code's and VASP's sizes differed by over a quarter at 3 of 36 sites of Pd.", "At Sr, Pd and Sn, a coarser mesh of k-points may change the gradient by up to a quarter, or by 0.04 × 10²¹ V/m² where it is small."]}, "run_times": {"this_property": ["Our DFT code, r²SCAN single point with electric field gradients (4 atoms, 12,348 k-points): 1.7 min on 4 vCPUs (Intel Xeon).", "Our DFT code, r²SCAN single point with electric field gradients on a coarser k-mesh as a check (4 atoms, 5,324 k-points): 2.3 min on 4 vCPUs (Intel Xeon).", "Our DFT code, r²SCAN single point (4 atoms, 2,560 k-points): 40 s on 4 vCPUs (AMD EPYC).", "Together these used 19 vCPU-minutes."]}}